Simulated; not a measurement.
{"formula": "ScAsS", "space_group": "Pnma", "property": "spin–orbit splittings at the band edges", "method": {"name": "r²SCAN with spin–orbit coupling", "program": "dft", "known_error": "In our tests on 11 semiconductors with no atom heavier than tellurium, r²SCAN's split-off energies were typically 5% under the measured ones (in Carrier and Wei, arXiv:cond-mat/0403409), while its gaps are usually too narrow, and its spin splittings have had only one test against measurement (Sakano et al., arXiv:1205.3005)."}, "notes": ["The bands, and so the gap, were made self-consistent with spin–orbit coupling, with no atom moved.", "The crystal has an inversion, which with time reversal keeps every level twofold, so no band's spins are split.", "Coordinates of k are in the reciprocal axes of the conventional cell."], "caution": "The crystal's structure or ground state is in some doubt; see the notes after the results.", "structure": {"cell": {"a": 6.618, "b": 3.506, "c": 10.214}, "sites": [["Sc", "4c", 0.2409, 0.25, 0.1898], ["As", "4c", 0.38, 0.25, 0.468], ["S", "4c", 0.4657, 0.25, 0.8218]], "relaxed_in": "r²SCAN", "starting_structure": "a calculated one from the Alexandria database"}, "values": {"r²SCAN_gap_without_the_coupling_eV": 0.19, "r²SCAN_gap_with_the_coupling_eV": 0.18, "valence_top_at": "zone-boundary point k = (0.5, 0, 0.5)", "conduction_bottom_at": "Γ", "valence_spin_splitting_meV": 0, "valence_spin_splitting_coefficient_α_eV_Å": 0, "conduction_spin_splitting_meV": 0, "conduction_spin_splitting_coefficient_α_eV_Å": 0}, "ground_state": {"method": "r²SCAN", "program": "dft", "energy_above_hull_meV_per_atom": 111, "magnetic_order": "none"}, "notes_on_the_results": {"notes": ["Without the coupling, neither edge is a threefold level that lies clear of the other bands, so no split-off energy is given.", "The remaining notes are on the crystal's structure and ground state.", "In r²SCAN, a gap as narrow as this crystal's is often half the real one, or less."]}, "run_times": {"this_property": ["r²SCAN+SOC single point with band energies (12 atoms, 60 k-points, with a search for the band edges over many further k-points): 16 s on 16 vCPUs (AMD EPYC)."]}}